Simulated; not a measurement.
{"formula": "InGa2MoO6", "space_group": "C2/c", "property": "infrared spectrum", "method": {"name": "r²SCAN+U (U = 2.7 eV on Mo), from the harmonic vibrations at Γ and the Born charges, with those charges from Berry phases, and with the electronic permittivity in HSE06", "program": "dft", "known_error": "In our tests of r²SCAN on 200 measured infrared and Raman lines of 41 crystals, half of the frequencies were within 1.6% and nine in ten within 7%, soft ones worst, but no intensity was compared with a measurement; none of those tests was on a magnet."}, "notes": ["By symmetry, the optical modes are 14Ag + 16Bg, seen in Raman spectra alone; and 13Au + 14Bu, seen in infrared spectra alone.", "Only a few kinds of bond are examined in naming a mode's motion, so it may also stretch others.", "The lines are at their harmonic, transverse frequencies. Stability away from Γ wasn't calculated. Intensities are areas, averaged over directions and for a mole of the formula as it's written. A relative one has the largest as 100, and is null where symmetry forbids the line. Brackets give the direction of the field that is absorbed. Only the main shares of the kinetic energy are given.", "The remaining notes are on the crystal's structure and ground state.", "The gap in r²SCAN+U may be too narrow, but a U on Mo or W can also open a gap in a crystal that is really a metal.", "r²SCAN+U can choose the wrong magnetic order, or give one to a crystal that really has none."], "caution": "Some of these results are doubtful; see the notes after them.", "structure": {"cell": {"a": 9.703, "b": 9.253, "c": 5.492, "beta": 99.87}, "sites": [["In", "4e", 0, 0.0945, 0.25], ["Ga", "8f", 0.1888, 0.4103, 0.3001], ["Mo", "4e", 0, 0.7248, 0.25], ["O", "8f", 0.1147, 0.093, 0.6302], ["O", "8f", 0.1163, 0.258, 0.1121], ["O", "8f", 0.1373, 0.4258, 0.6109]], "relaxed_in": "r²SCAN+U (U = 2.7 eV on Mo)", "starting_structure": "a calculated one from the Alexandria database"}, "values": {"infrared_active_lines": 27, "strongest_line_cm-1": 517, "its_intensity_km_per_mol": 1247, "total_intensity_km_per_mol": 6369, "highest_polar_longitudinal_frequency_cm-1": 757, "lines": [{"frequency_cm-1": 79, "symmetry": "Bg", "relative_intensity": null, "raman_active": true, "kinetic_energy": "In 50%, Ga 30%"}, {"frequency_cm-1": 111, "symmetry": "Bu (⊥ b)", "relative_intensity": 4, "raman_active": false, "kinetic_energy": "In 45%, Mo 23%, Ga 17%"}, {"frequency_cm-1": 117, "symmetry": "Bg", "relative_intensity": null, "raman_active": true, "kinetic_energy": "In 36%, Ga 31%, Mo 21%"}, {"frequency_cm-1": 125, "symmetry": "Ag", "relative_intensity": null, "raman_active": true, "kinetic_energy": "Ga 76%, O 18%"}, {"frequency_cm-1": 140, "symmetry": "Bu (⊥ b)", "relative_intensity": 2, "raman_active": false, "kinetic_energy": "In 48%, Ga 38%"}, {"frequency_cm-1": 141, "symmetry": "Ag", "relative_intensity": null, "raman_active": true, "kinetic_energy": "In 56%, Ga 26%"}, {"frequency_cm-1": 147, "symmetry": "Ag", "relative_intensity": null, "raman_active": true, "kinetic_energy": "Ga 47%, Mo 34%, O 16%"}, {"frequency_cm-1": 154, "symmetry": "Au (∥ b)", "relative_intensity": 1, "raman_active": false, "kinetic_energy": "Ga 45%, In 35%, O 17%"}, {"frequency_cm-1": 159, "symmetry": "Bg", "relative_intensity": null, "raman_active": true, "kinetic_energy": "O 40%, Ga 25%, Mo 21%"}, {"frequency_cm-1": 162, "symmetry": "Bg", "relative_intensity": null, "raman_active": true, "kinetic_energy": "Mo 53%, In 30%"}, {"frequency_cm-1": 180, "symmetry": "Bg", "relative_intensity": null, "raman_active": true, "kinetic_energy": "Ga 57%, Mo 22%"}, {"frequency_cm-1": 184, "symmetry": "Bu (⊥ b)", "relative_intensity": 1, "raman_active": false, "kinetic_energy": "O 50%, Ga 37%"}, {"frequency_cm-1": 216, "symmetry": "Bu (⊥ b)", "relative_intensity": 14, "raman_active": false, "kinetic_energy": "O 38%, Ga 35%, Mo 25%"}, {"frequency_cm-1": 218, "symmetry": "Au (∥ b)", "relative_intensity": 2, "raman_active": false, "kinetic_energy": "O 65%, Mo 20%, Ga 15%"}, {"frequency_cm-1": 235, "symmetry": "Ag", "relative_intensity": null, "raman_active": true, "kinetic_energy": "O 48%, Ga 28%, In 23%"}, {"frequency_cm-1": 237, "symmetry": "Au (∥ b)", "relative_intensity": 0, "raman_active": false, "kinetic_energy": "Ga 46%, Mo 27%, O 26%"}, {"frequency_cm-1": 243, "symmetry": "Bg", "relative_intensity": null, "raman_active": true, "kinetic_energy": "Ga 42%, In 37%"}, {"frequency_cm-1": 253, "symmetry": "Bu (⊥ b)", "relative_intensity": 14, "raman_active": false, "kinetic_energy": "O 61%, Mo 27%"}, {"frequency_cm-1": 256, "symmetry": "Ag", "relative_intensity": null, "raman_active": true, "kinetic_energy": "Mo 40%, Ga 36%, O 22%"}, {"frequency_cm-1": 257, "symmetry": "Au (∥ b)", "relative_intensity": 0, "raman_active": false, "kinetic_energy": "Ga 55%, In 26%, O 16%"}, {"frequency_cm-1": 280, "symmetry": "Bg", "relative_intensity": null, "raman_active": true, "kinetic_energy": "O 92%"}, {"frequency_cm-1": 283, "symmetry": "Bu (⊥ b)", "relative_intensity": 0, "raman_active": false, "kinetic_energy": "Mo 50%, Ga 40%"}, {"frequency_cm-1": 283, "symmetry": "Au (∥ b)", "relative_intensity": 1, "raman_active": false, "kinetic_energy": "Ga 64%, O 21%"}, {"frequency_cm-1": 293, "symmetry": "Ag", "relative_intensity": null, "raman_active": true, "kinetic_energy": "O 46%, Ga 40%"}, {"frequency_cm-1": 309, "symmetry": "Bg", "relative_intensity": null, "raman_active": true, "kinetic_energy": "Ga 44%, Mo 26%, O 21%"}, {"frequency_cm-1": 328, "symmetry": "Au (∥ b)", "relative_intensity": 2, "raman_active": false, "kinetic_energy": "O 82%"}, {"frequency_cm-1": 335, "symmetry": "Bu (⊥ b)", "relative_intensity": 2, "raman_active": false, "kinetic_energy": "O 44%, Ga 25%, In 17%"}, {"frequency_cm-1": 351, "symmetry": "Bg", "relative_intensity": null, "raman_active": true, "kinetic_energy": "O 56%, Mo 22%, Ga 16%"}, {"frequency_cm-1": 366, "symmetry": "Ag", "relative_intensity": null, "raman_active": true, "kinetic_energy": "O 92%"}, {"frequency_cm-1": 377, "symmetry": "Bu (⊥ b)", "relative_intensity": 16, "raman_active": false, "kinetic_energy": "O 95%"}, {"frequency_cm-1": 384, "symmetry": "Ag", "relative_intensity": null, "raman_active": true, "kinetic_energy": "O 93%"}, {"frequency_cm-1": 401, "symmetry": "Bg", "relative_intensity": null, "raman_active": true, "kinetic_energy": "O 85%"}, {"frequency_cm-1": 401, "symmetry": "Bu (⊥ b)", "relative_intensity": 49, "raman_active": false, "kinetic_energy": "O 89%"}, {"frequency_cm-1": 407, "symmetry": "Au (∥ b)", "relative_intensity": 86, "raman_active": false, "kinetic_energy": "O 87%"}, {"frequency_cm-1": 427, "symmetry": "Ag", "relative_intensity": null, "raman_active": true, "kinetic_energy": "O 88%"}, {"frequency_cm-1": 441, "symmetry": "Bg", "relative_intensity": null, "raman_active": true, "kinetic_energy": "O 89%"}, {"frequency_cm-1": 447, "symmetry": "Au (∥ b)", "relative_intensity": 10, "raman_active": false, "kinetic_energy": "O 92%"}, {"frequency_cm-1": 450, "symmetry": "Bu (⊥ b)", "relative_intensity": 49, "raman_active": false, "kinetic_energy": "O 86%"}, {"frequency_cm-1": 472, "symmetry": "Bg", "relative_intensity": null, "raman_active": true, "kinetic_energy": "O 89%"}, {"frequency_cm-1": 517, "symmetry": "Bu (⊥ b)", "relative_intensity": 100, "raman_active": false, "kinetic_energy": "O 88%", "motion": "stretches Ga–O"}, {"frequency_cm-1": 521, "symmetry": "Ag", "relative_intensity": null, "raman_active": true, "kinetic_energy": "O 92%"}, {"frequency_cm-1": 525, "symmetry": "Au (∥ b)", "relative_intensity": 9, "raman_active": false, "kinetic_energy": "O 98%"}, {"frequency_cm-1": 553, "symmetry": "Bg", "relative_intensity": null, "raman_active": true, "kinetic_energy": "O 88%", "motion": "stretches Ga–O"}, {"frequency_cm-1": 563, "symmetry": "Ag", "relative_intensity": null, "raman_active": true, "kinetic_energy": "O 94%"}, {"frequency_cm-1": 581, "symmetry": "Au (∥ b)", "relative_intensity": 20, "raman_active": false, "kinetic_energy": "O 92%", "motion": "stretches Ga–O"}, {"frequency_cm-1": 600, "symmetry": "Bg", "relative_intensity": null, "raman_active": true, "kinetic_energy": "O 93%", "motion": "stretches Ga–O"}, {"frequency_cm-1": 601, "symmetry": "Bu (⊥ b)", "relative_intensity": 62, "raman_active": false, "kinetic_energy": "O 91%", "motion": "stretches Ga–O"}, {"frequency_cm-1": 619, "symmetry": "Au (∥ b)", "relative_intensity": 0, "raman_active": false, "kinetic_energy": "O 94%", "motion": "stretches Ga–O"}, {"frequency_cm-1": 633, "symmetry": "Bu (⊥ b)", "relative_intensity": 18, "raman_active": false, "kinetic_energy": "O 90%", "motion": "stretches Ga–O"}, {"frequency_cm-1": 636, "symmetry": "Ag", "relative_intensity": null, "raman_active": true, "kinetic_energy": "O 91%", "motion": "stretches Ga–O"}, {"frequency_cm-1": 637, "symmetry": "Ag", "relative_intensity": null, "raman_active": true, "kinetic_energy": "O 91%", "motion": "stretches Ga–O"}, {"frequency_cm-1": 656, "symmetry": "Bg", "relative_intensity": null, "raman_active": true, "kinetic_energy": "O 88%", "motion": "stretches Ga–O"}, {"frequency_cm-1": 684, "symmetry": "Au (∥ b)", "relative_intensity": 18, "raman_active": false, "kinetic_energy": "O 93%", "motion": "stretches Ga–O"}, {"frequency_cm-1": 704, "symmetry": "Bu (⊥ b)", "relative_intensity": 15, "raman_active": false, "kinetic_energy": "O 94%", "motion": "stretches Ga–O"}, {"frequency_cm-1": 706, "symmetry": "Bg", "relative_intensity": null, "raman_active": true, "kinetic_energy": "O 97%", "motion": "stretches Ga–O"}, {"frequency_cm-1": 718, "symmetry": "Au (∥ b)", "relative_intensity": 13, "raman_active": false, "kinetic_energy": "O 95%", "motion": "stretches Ga–O"}, {"frequency_cm-1": 727, "symmetry": "Ag", "relative_intensity": null, "raman_active": true, "kinetic_energy": "O 95%", "motion": "stretches Ga–O"}]}, "ground_state": {"method": "r²SCAN+U", "program": "dft", "energy_above_hull_meV_per_atom": 17, "magnetic_order": "antiferromagnetic"}, "notes_on_the_results": {"notes": ["Those differ slightly, which adds to the error of any difference between the runs, and can by itself fail a check.", "The field's k-mesh was a little too coarse. So HSE06's response is corrected by half of the change that PBEsol+U shows from that mesh to a converged one, since HSE06's electronic permittivity changed by about that share in our tests. Uncorrected, the mean electronic permittivity is 3.94. In our tests HSE06's electronic permittivity was 5% below the measured one in MnO, and 7 to 25% below PBEsol+U's in four oxides.", "The second strongest line, at 407 cm⁻¹, is 86% as strong as the strongest, so a small error could make them change places.", "The Born charges, as means over directions and each element's atoms, are 3.27 for In, 2.96 for Ga, 3.24 for Mo and −2.07 for O. A line's dipole needn't follow from the mean Born charges, since their principal values run from −2.78 to −1.25 for O."]}, "run_times": {"this_property": ["r²SCAN+U finite-difference Γ-point phonons with their ground state (20 atoms, 64 k-points, spin-polarised): 14 min on 16 vCPUs (Intel Xeon).", "r²SCAN+U single point with Berry-phase polarisation, 31 runs (20 atoms, 150 k-points, spin-polarised): 32 to 70 s each on 16 vCPUs, summing to 23 min.", "HSE06 single point (20 atoms, 24 k-points, spin-polarised): 40 s on 16 vCPUs (Intel Xeon).", "HSE06 DFPT permittivity and Born charges with their ground state (20 atoms, 24 k-points, spin-polarised): 16 min on 32 vCPUs (Intel Xeon).", "PBEsol+U single point (20 atoms, 40 k-points, spin-polarised): 29 s on 4 vCPUs (AMD EPYC).", "PBEsol+U single point (20 atoms, 180 k-points, spin-polarised): 35 s on 16 vCPUs (Intel Xeon).", "PBEsol+U single point with band energies, 2 runs (20 atoms, 180 k-points, spin-polarised): 32 s (bands at 10 k-points) and 37 s (bands at 84 k-points) on 16 vCPUs (Intel Xeon).", "PBEsol+U DFPT permittivity and Born charges with their ground state (20 atoms, 24 k-points, spin-polarised): 96 s on 16 vCPUs (Intel Xeon).", "PBEsol+U DFPT permittivity and Born charges with their ground state (20 atoms, 64 k-points, further k-points of its own for the field's response, spin-polarised): 2.0 min on 16 vCPUs (Intel Xeon).", "Together these used 20 vCPU-hours."]}}